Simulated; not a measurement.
{"formula": "Nb3WMo", "space_group": "C2/m", "property": "electric field gradients and quadrupole couplings", "method": {"name": "r²SCAN", "program": "dft", "known_error": "In our tests on 74 crystals, 83 quadrupole couplings of various elements lay typically 10% from the measured ones, and within 25% four times in five, though small ones can be far off."}, "notes": ["The gradients are for atoms at rest. Vzz is the tensor's principal value of largest size. A coupling is the size of eQVzz/h, for the isotope's tabulated quadrupole moment Q (Stone, IAEA, INDC(NDS)-0833, 2021). A site's number counts its element's sites in the structure's order.", "Spin–orbit coupling is left out, which can move the gradients at and beside W. In our tests it moved some heavy elements' by next to nothing, and Bi's in Bi₂Se₃ by over half.", "We haven't compared a gradient at W with measurement, so the known error doesn't cover it."], "caution": "Some of these results are doubtful; see the notes after them.", "values": {"sites": {"Nb1": {"Vzz_1e21_V_per_m2": 1.5, "asymmetry": 0.76, "Vzz_axis": "towards a neighbouring Nb", "isotope": "93Nb", "quadrupole_coupling_size_MHz": 11.6, "highest_NQR_line_MHz": 1.84}, "Nb2": {"Vzz_1e21_V_per_m2": 1.49, "asymmetry": 0.43, "Vzz_axis": "at 82° to its shortest bond (to Mo)", "isotope": "93Nb", "quadrupole_coupling_size_MHz": 11.5, "highest_NQR_line_MHz": 1.89}, "Nb3": {"Vzz_1e21_V_per_m2": -2.59, "asymmetry": 0.21, "Vzz_axis": "along c (towards a neighbouring W)", "isotope": "93Nb", "quadrupole_coupling_size_MHz": 20.0, "highest_NQR_line_MHz": 3.33}, "W": {"Vzz_1e21_V_per_m2": -5.03, "asymmetry": 0.55}, "Mo": {"Vzz_1e21_V_per_m2": null}}}, "structure": {"cell": {"a": 13.386, "b": 4.554, "c": 5.629, "beta": 98.05}, "sites": [["Nb", "4i", 0.0045, 0, 0.2523], ["Nb", "4i", 0.2019, 0, 0.6501], ["Nb", "4i", 0.3954, 0, 0.048], ["W", "4i", 0.4029, 0, 0.5484], ["Mo", "4i", 0.1994, 0, 0.152]], "relaxed_in": "r²SCAN", "starting_structure": "a calculated one from the Open Quantum Materials Database"}, "ground_state": {"method": "r²SCAN", "program": "dft", "energy_above_hull_meV_per_atom": 3, "magnetic_order": "none"}, "notes_on_the_results": {"notes": ["In 10²¹ V/m², Vzz comes out as −0.1 (asymmetry 0.74) at Mo. That isn't given as a value, since it changes much with the k-points.", "By Löwdin's projections, Nb1's d orbitals hold 4.36 electrons, and dxy + dx²−y² − (dxz + dyz)/2 − dz² is −0.02, with z along the axis of Vzz; Nb2's d orbitals hold 4.28 electrons, and dxy + dx²−y² − (dxz + dyz)/2 − dz² is +0.01, with z along the axis of Vzz; Nb3's d orbitals hold 4.31 electrons, and dxy + dx²−y² − (dxz + dyz)/2 − dz² is 0.00, with z along the axis of Vzz. These counts move charge from anions to cations, so they compare only between sites with like neighbours, and to about 0.03 electron. A positive imbalance makes Vzz more positive, but uneven p orbitals, which aren't counted, often outweigh it.", "At W, a coarser mesh of k-points may change the gradient by up to a quarter, or by 0.04 × 10²¹ V/m² where it is small."]}, "run_times": {"this_property": ["r²SCAN single point with electric field gradients, 2 runs (10 atoms): 21 s (1,200 k-points) and 34 s (2,376 k-points) on 16 vCPUs (AMD EPYC).", "r²SCAN single point (10 atoms, 576 k-points): 9 s on 16 vCPUs (AMD EPYC).", "Together these used 17 vCPU-minutes."]}}